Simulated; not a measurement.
{"series": "Ions by the loss of O from MOF3, in the gas", "what_changes": "the central atom, M", "about": "These values are gathered from the members' own records, and the series may have further members that aren't given here. A pair of members is compared in the methods that have both. The methods disagree on it if two put it in opposite orders, each by more than any stated margin, and it's otherwise too close to tell if one is within that margin. Signs are counted likewise. A percentage is null where the mean size is within the margin. Agreement between methods doesn't show that they're right.", "quantities": [{"quantity": "the threshold at 0 K of dissociative attachment, with the electron on what is lost, in eV", "methods_and_checks": ["A threshold is the least energy that an electron has to bring for the parts at rest, with no barrier or resonance calculated, and a negative one means that the step gives out energy. Single points in PySCF, in a triple-zeta basis with diffuse functions (quadruple zeta for CCSD(T)), on ωB97X-D3(BJ) structures, with a shared spin–orbit shift and, unless the value is vertical, zero-point energy. A member may never have been made. Each ion has the lowest form that any start reached. Other isomers weren't searched for, and may lie lower. Thresholds of attachment aren't checked against measurements."], "members": [{"member": "e⁻ + VOF3 → VF3 + O⁻", "note": "ωB97M-V is 0.87 eV from CCSD(T) for this value, so the main value is unsure. CCSD(T) is unsure, since its triples move it by 1.43 eV for this value.", "ωB97M-V": 3.71, "PBE0-D3(BJ)": 3.94, "r²SCAN-D4": 4.8, "B2GP-PLYP-D3(BJ)": 4.87, "CCSD(T)": 4.58}, {"member": "e⁻ + NbOF3 → NbF3 + O⁻", "note": "ωB97M-V is 0.38 eV from CCSD(T) for this value, so the main value is unsure. The singlet of NbF3 lies too close to its triplet to be sure of its spin.", "ωB97M-V": 6.12, "PBE0-D3(BJ)": 6.19, "r²SCAN-D4": 6.43, "B2GP-PLYP-D3(BJ)": 6.55, "CCSD(T)": 6.49}, {"member": "e⁻ + TaOF3 → TaF3 + O⁻", "ωB97M-V": 6.3, "PBE0-D3(BJ)": 6.53, "r²SCAN-D4": 6.76, "B2GP-PLYP-D3(BJ)": 6.7, "CCSD(T)": 6.55}, {"member": "e⁻ + CrOF3 → CrF3 + O⁻", "note": "ωB97M-V is 0.79 eV from CCSD(T) for this value, so the main value is unsure. CCSD(T) is unsure, since its triples move it by 1.44 eV for this value. Its own record has more doubts.", "ωB97M-V": 1.94, "PBE0-D3(BJ)": 2.11, "r²SCAN-D4": 3.15, "B2GP-PLYP-D3(BJ)": 1.64, "CCSD(T)": 2.73}, {"member": "e⁻ + MoOF3 → MoF3 + O⁻", "note": "CCSD(T) is unsure, since its triples move it by 0.61 eV for this value.", "ωB97M-V": 4.33, "PBE0-D3(BJ)": 4.42, "r²SCAN-D4": 4.77, "B2GP-PLYP-D3(BJ)": 4.81, "CCSD(T)": 4.67}, {"member": "e⁻ + ReOF3 → ReF3 + O⁻", "ωB97M-V": 4.52, "PBE0-D3(BJ)": 4.78, "r²SCAN-D4": 5.04, "B2GP-PLYP-D3(BJ)": 4.97, "CCSD(T)": 4.81}, {"member": "e⁻ + RuOF3 → RuF3 + O⁻", "note": "ωB97M-V is 0.39 eV from CCSD(T) for this value, so the main value is unsure. CCSD(T) is unsure, since its triples move it by 0.80 eV for this value.", "ωB97M-V": 2.26, "PBE0-D3(BJ)": 2.45, "r²SCAN-D4": 2.97, "B2GP-PLYP-D3(BJ)": 2.89, "CCSD(T)": 2.65}, {"member": "e⁻ + OsOF3 → OsF3 + O⁻", "note": "ωB97M-V is 0.40 eV from CCSD(T) for this value, so the main value is unsure. CCSD(T) is unsure, since its triples move it by 0.64 eV for this value.", "ωB97M-V": 3.64, "PBE0-D3(BJ)": 3.88, "r²SCAN-D4": 4.29, "B2GP-PLYP-D3(BJ)": 4.21, "CCSD(T)": 4.05}, {"member": "e⁻ + IrOF3 → IrF3 + O⁻", "note": "ωB97M-V is 0.50 eV from CCSD(T) for this value, so the main value is unsure. CCSD(T) is unsure, since its triples move it by 0.67 eV for this value.", "ωB97M-V": 2.23, "PBE0-D3(BJ)": 2.49, "r²SCAN-D4": 2.94, "B2GP-PLYP-D3(BJ)": 2.99, "CCSD(T)": 2.73}, {"member": "e⁻ + SiF3O → SiF3 + O⁻", "ωB97M-V": 3.54, "PBE0-D3(BJ)": 3.44, "r²SCAN-D4": 3.44, "B2GP-PLYP-D3(BJ)": 3.48, "CCSD(T)": 3.55}, {"member": "e⁻ + F3NO → NF3 + O⁻", "ωB97M-V": 1.42, "PBE0-D3(BJ)": 1.7, "r²SCAN-D4": 1.85, "B2GP-PLYP-D3(BJ)": 1.51, "CCSD(T)": 1.41}, {"member": "e⁻ + POF3 → PF3 + O⁻", "ωB97M-V": 3.97, "PBE0-D3(BJ)": 4.11, "r²SCAN-D4": 4.19, "B2GP-PLYP-D3(BJ)": 4.13, "CCSD(T)": 4.19}, {"member": "e⁻ + AsOF3 → AsF3 + O⁻", "note": "ωB97M-V is 0.43 eV from CCSD(T) for this value, so the main value is unsure.", "ωB97M-V": 1.14, "PBE0-D3(BJ)": 1.3, "r²SCAN-D4": 1.37, "B2GP-PLYP-D3(BJ)": 1.36, "CCSD(T)": 1.57}, {"member": "e⁻ + SbOF3 → SbF3 + O⁻", "note": "ωB97M-V is 0.43 eV from CCSD(T) for this value, so the main value is unsure.", "ωB97M-V": 0.3, "PBE0-D3(BJ)": 0.42, "r²SCAN-D4": 0.52, "B2GP-PLYP-D3(BJ)": 0.52, "CCSD(T)": 0.73}, {"member": "e⁻ + SOF3 → SF3 + O⁻", "ωB97M-V": 2.5, "PBE0-D3(BJ)": 2.65, "r²SCAN-D4": 2.73, "B2GP-PLYP-D3(BJ)": 2.53, "CCSD(T)": 2.6}, {"member": "e⁻ + SeOF3 → SeF3 + O⁻", "ωB97M-V": 1.11, "PBE0-D3(BJ)": 1.29, "r²SCAN-D4": 1.42, "B2GP-PLYP-D3(BJ)": 1.19, "CCSD(T)": 1.31}, {"member": "e⁻ + TeOF3 → TeF3 + O⁻", "ωB97M-V": 1.45, "PBE0-D3(BJ)": 1.55, "r²SCAN-D4": 1.65, "B2GP-PLYP-D3(BJ)": 1.45, "CCSD(T)": 1.6}], "agreement": {"margin": 0.05, "all methods": {"on_each_member's_sign": {"agree": 17, "disagree": 0}, "on_each_pair's_order": {"agree": 123, "disagree": 10, "too_close_to_tell": 3}}, "PBE0-D3(BJ) against ωB97M-V": {"on_each_member's_sign": {"agree": 17, "disagree": 0}, "on_each_pair's_order": {"agree": 133, "disagree": 0, "too_close_to_tell": 3}, "mean_difference": 0.163, "mean_absolute_difference_as_percent_of_the_mean_size": 5.9, "mean_absolute_difference_in_changes_between_members_as_percent_of_their_mean_size": 5.0}, "r²SCAN-D4 against ωB97M-V": {"on_each_member's_sign": {"agree": 17, "disagree": 0}, "on_each_pair's_order": {"agree": 125, "disagree": 7, "too_close_to_tell": 4}, "mean_difference": 0.461, "mean_absolute_difference_as_percent_of_the_mean_size": 15.9, "mean_absolute_difference_in_changes_between_members_as_percent_of_their_mean_size": 18.3}, "B2GP-PLYP-D3(BJ) against ωB97M-V": {"on_each_member's_sign": {"agree": 17, "disagree": 0}, "on_each_pair's_order": {"agree": 128, "disagree": 5, "too_close_to_tell": 3}, "mean_difference": 0.313, "mean_absolute_difference_as_percent_of_the_mean_size": 12.0, "mean_absolute_difference_in_changes_between_members_as_percent_of_their_mean_size": 19.9}, "CCSD(T) against ωB97M-V": {"on_each_member's_sign": {"agree": 17, "disagree": 0}, "on_each_pair's_order": {"agree": 125, "disagree": 5, "too_close_to_tell": 6}, "mean_difference": 0.338, "mean_absolute_difference_as_percent_of_the_mean_size": 11.4, "mean_absolute_difference_in_changes_between_members_as_percent_of_their_mean_size": 13.2}}}, {"quantity": "the threshold at 0 K of dissociative ionisation, in eV", "methods_and_checks": ["A threshold is the least energy that an electron has to bring for the parts at rest, with no barrier or resonance calculated, and a negative one means that the step gives out energy. Single points in PySCF, in a triple-zeta basis with diffuse functions (quadruple zeta for CCSD(T)), on ωB97X-D3(BJ) structures, with a shared spin–orbit shift and, unless the value is vertical, zero-point energy. A member may never have been made. Each ion has the lowest form that any start reached. Other isomers weren't searched for, and may lie lower. The check that follows covers only the members that are marked as within it. On 16 measured thresholds of dissociative ionisation (of halomethanes, three hydrides and three carbonyls), ωB97M-V is off by a mean of 0.25 eV (2.1%), which passes the limit of 3% that was set beforehand, as do its trends."], "members": [{"member": "e⁻ + VOF3 → VF3⁺ + O + 2 e⁻", "note": "ωB97M-V is 0.70 eV from CCSD(T) for this value, so the main value is unsure. CCSD(T) is unsure, since its triples move it by 0.89 eV for this value.", "ωB97M-V": 15.39, "PBE0-D3(BJ)": 15.42, "r²SCAN-D4": 15.93, "B2GP-PLYP-D3(BJ)": 16.26, "CCSD(T)": 16.08}, {"member": "e⁻ + NbOF3 → NbF3⁺ + O + 2 e⁻", "ωB97M-V": 15.92, "PBE0-D3(BJ)": 15.89, "r²SCAN-D4": 16.11, "B2GP-PLYP-D3(BJ)": 16.22, "CCSD(T)": 16.21}, {"member": "e⁻ + TaOF3 → TaF3⁺ + O + 2 e⁻", "ωB97M-V": 16.06, "PBE0-D3(BJ)": 16.0, "r²SCAN-D4": 16.22, "B2GP-PLYP-D3(BJ)": 16.27, "CCSD(T)": 16.21}, {"member": "e⁻ + CrOF3 → CrF3⁺ + O + 2 e⁻", "note": "ωB97M-V is 0.76 eV from CCSD(T) for this value, so the main value is unsure. CCSD(T) is unsure, since its triples move it by 1.01 eV for this value. Its own record has more doubts.", "ωB97M-V": 14.85, "PBE0-D3(BJ)": 14.89, "r²SCAN-D4": 15.48, "B2GP-PLYP-D3(BJ)": 14.35, "CCSD(T)": 15.6}, {"member": "e⁻ + MoOF3 → MoF3⁺ + O + 2 e⁻", "ωB97M-V": 15.34, "PBE0-D3(BJ)": 15.32, "r²SCAN-D4": 15.57, "B2GP-PLYP-D3(BJ)": 15.68, "CCSD(T)": 15.61}, {"member": "e⁻ + ReOF3 → ReF3⁺ + O + 2 e⁻", "ωB97M-V": 15.01, "PBE0-D3(BJ)": 14.96, "r²SCAN-D4": 15.31, "B2GP-PLYP-D3(BJ)": 15.29, "CCSD(T)": 15.16}, {"member": "e⁻ + RuOF3 → RuF3⁺ + O + 2 e⁻", "note": "The methods disagree on the spin of RuF3⁺: the quintet is lower in PBE0-D3(BJ) and r²SCAN-D4, by up to 0.10 eV. The relaxed RuF3⁺ is taken as the triplet in every method.", "ωB97M-V": 14.44, "PBE0-D3(BJ)": 14.43, "r²SCAN-D4": 14.79, "B2GP-PLYP-D3(BJ)": 14.85, "CCSD(T)": 14.74}, {"member": "e⁻ + OsOF3 → OsF3⁺ + O + 2 e⁻", "note": "ωB97M-V is 0.35 eV from CCSD(T) for this value, so the main value is unsure.", "ωB97M-V": 14.85, "PBE0-D3(BJ)": 14.9, "r²SCAN-D4": 15.28, "B2GP-PLYP-D3(BJ)": 15.24, "CCSD(T)": 15.21}, {"member": "e⁻ + IrOF3 → IrF3⁺ + O + 2 e⁻", "note": "The methods disagree on the spin of IrF3⁺: the quartet is lower in PBE0-D3(BJ) and r²SCAN-D4, by up to 0.18 eV. The relaxed IrF3⁺ is taken as the doublet in every method. ωB97M-V is 0.41 eV from CCSD(T) for this value, so the main value is unsure. Its own record has more doubts.", "ωB97M-V": 14.54, "PBE0-D3(BJ)": 14.6, "r²SCAN-D4": 15.06, "B2GP-PLYP-D3(BJ)": 15.1, "CCSD(T)": 14.95}, {"member": "e⁻ + SiF3O → SiF3⁺ + O + 2 e⁻", "ωB97M-V": 14.02, "PBE0-D3(BJ)": 14.04, "r²SCAN-D4": 14.18, "B2GP-PLYP-D3(BJ)": 13.96, "CCSD(T)": 14.02}, {"member": "e⁻ + F3NO → NF3⁺ + O + 2 e⁻", "ωB97M-V": 15.34, "PBE0-D3(BJ)": 15.28, "r²SCAN-D4": 15.56, "B2GP-PLYP-D3(BJ)": 15.36, "CCSD(T)": 15.4}, {"member": "e⁻ + POF3 → PF3⁺ + O + 2 e⁻", "ωB97M-V": 16.83, "PBE0-D3(BJ)": 16.66, "r²SCAN-D4": 16.7, "B2GP-PLYP-D3(BJ)": 16.76, "CCSD(T)": 16.92}, {"member": "e⁻ + AsOF3 → AsF3⁺ + O + 2 e⁻", "ωB97M-V": 14.93, "PBE0-D3(BJ)": 14.88, "r²SCAN-D4": 14.98, "B2GP-PLYP-D3(BJ)": 15.04, "CCSD(T)": 15.25}, {"member": "e⁻ + SbOF3 → SbF3⁺ + O + 2 e⁻", "ωB97M-V": 13.77, "PBE0-D3(BJ)": 13.69, "r²SCAN-D4": 13.81, "B2GP-PLYP-D3(BJ)": 13.87, "CCSD(T)": 14.06}, {"member": "e⁻ + SOF3 → SF3⁺ + O + 2 e⁻", "ωB97M-V": 12.23, "PBE0-D3(BJ)": 12.46, "r²SCAN-D4": 12.73, "B2GP-PLYP-D3(BJ)": 12.26, "CCSD(T)": 12.21}, {"member": "e⁻ + SeOF3 → SeF3⁺ + O + 2 e⁻", "ωB97M-V": 11.36, "PBE0-D3(BJ)": 11.52, "r²SCAN-D4": 11.8, "B2GP-PLYP-D3(BJ)": 11.37, "CCSD(T)": 11.35}, {"member": "e⁻ + TeOF3 → TeF3⁺ + O + 2 e⁻", "ωB97M-V": 11.41, "PBE0-D3(BJ)": 11.45, "r²SCAN-D4": 11.66, "B2GP-PLYP-D3(BJ)": 11.29, "CCSD(T)": 11.31}], "agreement": {"margin": 0.05, "all methods": {"on_each_member's_sign": {"agree": 17, "disagree": 0}, "on_each_pair's_order": {"agree": 117, "disagree": 9, "too_close_to_tell": 10}}, "PBE0-D3(BJ) against ωB97M-V": {"on_each_member's_sign": {"agree": 17, "disagree": 0}, "on_each_pair's_order": {"agree": 129, "disagree": 0, "too_close_to_tell": 7}, "mean_difference": 0.00588, "mean_absolute_difference_as_percent_of_the_mean_size": 0.5, "mean_absolute_difference_in_changes_between_members_as_percent_of_their_mean_size": 6.0}, "r²SCAN-D4 against ωB97M-V": {"on_each_member's_sign": {"agree": 17, "disagree": 0}, "on_each_pair's_order": {"agree": 126, "disagree": 4, "too_close_to_tell": 6}, "mean_difference": 0.287, "mean_absolute_difference_as_percent_of_the_mean_size": 2.1, "mean_absolute_difference_in_changes_between_members_as_percent_of_their_mean_size": 14.1}, "B2GP-PLYP-D3(BJ) against ωB97M-V": {"on_each_member's_sign": {"agree": 17, "disagree": 0}, "on_each_pair's_order": {"agree": 123, "disagree": 4, "too_close_to_tell": 9}, "mean_difference": 0.169, "mean_absolute_difference_as_percent_of_the_mean_size": 1.8, "mean_absolute_difference_in_changes_between_members_as_percent_of_their_mean_size": 20.4}, "CCSD(T) against ωB97M-V": {"on_each_member's_sign": {"agree": 17, "disagree": 0}, "on_each_pair's_order": {"agree": 122, "disagree": 4, "too_close_to_tell": 10}, "mean_difference": 0.235, "mean_absolute_difference_as_percent_of_the_mean_size": 1.7, "mean_absolute_difference_in_changes_between_members_as_percent_of_their_mean_size": 15.7}}}, {"quantity": "the threshold at 0 K of dissociative attachment, with the electron on what remains, in eV", "methods_and_checks": ["A threshold is the least energy that an electron has to bring for the parts at rest, with no barrier or resonance calculated, and a negative one means that the step gives out energy. Single points in PySCF, in a triple-zeta basis with diffuse functions (quadruple zeta for CCSD(T)), on ωB97X-D3(BJ) structures, with a shared spin–orbit shift and, unless the value is vertical, zero-point energy. A member may never have been made. Each ion has the lowest form that any start reached. Other isomers weren't searched for, and may lie lower. Thresholds of attachment aren't checked against measurements."], "members": [{"member": "e⁻ + VOF3 → VF3⁻ + O", "note": "ωB97M-V is 0.86 eV from CCSD(T) for this value, so the main value is unsure. CCSD(T) is unsure, since its triples move it by 1.82 eV for this value.", "ωB97M-V": 3.39, "PBE0-D3(BJ)": 3.56, "r²SCAN-D4": 4.76, "B2GP-PLYP-D3(BJ)": 4.47, "CCSD(T)": 4.25}, {"member": "e⁻ + NbOF3 → NbF3⁻ + O", "note": "The methods disagree on the spin of NbF3⁻: the quartet is lower in PBE0-D3(BJ) and r²SCAN-D4, by up to 0.12 eV. The relaxed NbF3⁻ is taken as the doublet in every method.", "ωB97M-V": 6.53, "PBE0-D3(BJ)": 6.64, "r²SCAN-D4": 7.01, "B2GP-PLYP-D3(BJ)": 6.87, "CCSD(T)": 6.75}, {"member": "e⁻ + TaOF3 → TaF3⁻ + O", "ωB97M-V": 7.08, "PBE0-D3(BJ)": 7.16, "r²SCAN-D4": 7.48, "B2GP-PLYP-D3(BJ)": 7.35, "CCSD(T)": 7.17}, {"member": "e⁻ + CrOF3 → CrF3⁻ + O", "note": "ωB97M-V is 0.74 eV from CCSD(T) for this value, so the main value is unsure. CCSD(T) is unsure, since its triples move it by 1.98 eV for this value. Its own record has more doubts.", "ωB97M-V": 0.97, "PBE0-D3(BJ)": 1.22, "r²SCAN-D4": 2.6, "B2GP-PLYP-D3(BJ)": 0.52, "CCSD(T)": 1.71}, {"member": "e⁻ + MoOF3 → MoF3⁻ + O", "note": "CCSD(T) is unsure, since its triples move it by 0.88 eV for this value. The triplet of MoF3⁻ lies too close to its quintet to be sure of its spin.", "ωB97M-V": 4.61, "PBE0-D3(BJ)": 4.59, "r²SCAN-D4": 5.09, "B2GP-PLYP-D3(BJ)": 4.97, "CCSD(T)": 4.78}, {"member": "e⁻ + ReOF3 → ReF3⁻ + O", "ωB97M-V": 4.1, "PBE0-D3(BJ)": 4.31, "r²SCAN-D4": 4.78, "B2GP-PLYP-D3(BJ)": 4.47, "CCSD(T)": 4.23}, {"member": "e⁻ + RuOF3 → RuF3⁻ + O", "note": "CCSD(T) is unsure, since its triples move it by 1.16 eV for this value.", "ωB97M-V": 0.74, "PBE0-D3(BJ)": 1.03, "r²SCAN-D4": 1.79, "B2GP-PLYP-D3(BJ)": 1.25, "CCSD(T)": 0.93}, {"member": "e⁻ + OsOF3 → OsF3⁻ + O", "note": "CCSD(T) is unsure, since its triples move it by 0.92 eV for this value.", "ωB97M-V": 2.49, "PBE0-D3(BJ)": 2.71, "r²SCAN-D4": 3.34, "B2GP-PLYP-D3(BJ)": 2.97, "CCSD(T)": 2.69}, {"member": "e⁻ + IrOF3 → IrF3⁻ + O", "note": "ωB97M-V is 0.36 eV from CCSD(T) for this value, so the main value is unsure. CCSD(T) is unsure, since its triples move it by 0.95 eV for this value. Its own record has more doubts.", "ωB97M-V": 0.75, "PBE0-D3(BJ)": 1.03, "r²SCAN-D4": 1.65, "B2GP-PLYP-D3(BJ)": 1.41, "CCSD(T)": 1.11}, {"member": "e⁻ + SiF3O → SiF3⁻ + O", "ωB97M-V": 2.47, "PBE0-D3(BJ)": 2.51, "r²SCAN-D4": 2.77, "B2GP-PLYP-D3(BJ)": 2.54, "CCSD(T)": 2.56}, {"member": "e⁻ + F3NO → NF3⁻ (much stretched) + O", "note": "NF3⁻ has 1 stretched or broken N–F bond (2.22 Å). Without the long bond, its pieces are NF2 (Hirshfeld charge -0.29) and F (Hirshfeld charge -0.70).", "ωB97M-V": 1.62, "PBE0-D3(BJ)": 1.74, "r²SCAN-D4": 1.85, "B2GP-PLYP-D3(BJ)": 1.46, "CCSD(T)": 1.55}, {"member": "e⁻ + POF3 → PF3⁻ + O", "ωB97M-V": 5.8, "PBE0-D3(BJ)": 5.68, "r²SCAN-D4": 5.85, "B2GP-PLYP-D3(BJ)": 5.84, "CCSD(T)": 6.03}, {"member": "e⁻ + AsOF3 → AsF3⁻ + O", "note": "ωB97M-V is 0.49 eV from CCSD(T) for this value, so the main value is unsure.", "ωB97M-V": 1.96, "PBE0-D3(BJ)": 1.96, "r²SCAN-D4": 2.15, "B2GP-PLYP-D3(BJ)": 2.1, "CCSD(T)": 2.45}, {"member": "e⁻ + SbOF3 → SbF3⁻ + O", "note": "ωB97M-V is 0.48 eV from CCSD(T) for this value, so the main value is unsure.", "ωB97M-V": 0.75, "PBE0-D3(BJ)": 0.74, "r²SCAN-D4": 0.97, "B2GP-PLYP-D3(BJ)": 0.91, "CCSD(T)": 1.23}, {"member": "e⁻ + SOF3 → SF3⁻ + O", "ωB97M-V": 1.02, "PBE0-D3(BJ)": 1.25, "r²SCAN-D4": 1.53, "B2GP-PLYP-D3(BJ)": 0.97, "CCSD(T)": 0.99}, {"member": "e⁻ + SeOF3 → SeF3⁻ + O", "ωB97M-V": -0.6, "PBE0-D3(BJ)": -0.39, "r²SCAN-D4": -0.05, "B2GP-PLYP-D3(BJ)": -0.61, "CCSD(T)": -0.52}, {"member": "e⁻ + TeOF3 → TeF3⁻ + O", "ωB97M-V": -0.11, "PBE0-D3(BJ)": -0.01, "r²SCAN-D4": 0.32, "B2GP-PLYP-D3(BJ)": -0.16, "CCSD(T)": -0.02}], "agreement": {"margin": 0.05, "all methods": {"on_each_member's_sign": {"agree": 15, "disagree": 1, "too_close_to_tell": 1}, "on_each_pair's_order": {"agree": 121, "disagree": 12, "too_close_to_tell": 3}}, "PBE0-D3(BJ) against ωB97M-V": {"on_each_member's_sign": {"agree": 16, "disagree": 0, "too_close_to_tell": 1}, "on_each_pair's_order": {"agree": 131, "disagree": 0, "too_close_to_tell": 5}, "mean_difference": 0.127, "mean_absolute_difference_as_percent_of_the_mean_size": 5.5, "mean_absolute_difference_in_changes_between_members_as_percent_of_their_mean_size": 5.2}, "r²SCAN-D4 against ωB97M-V": {"on_each_member's_sign": {"agree": 15, "disagree": 1, "too_close_to_tell": 1}, "on_each_pair's_order": {"agree": 126, "disagree": 4, "too_close_to_tell": 6}, "mean_difference": 0.607, "mean_absolute_difference_as_percent_of_the_mean_size": 22.9, "mean_absolute_difference_in_changes_between_members_as_percent_of_their_mean_size": 17.9}, "B2GP-PLYP-D3(BJ) against ωB97M-V": {"on_each_member's_sign": {"agree": 17, "disagree": 0}, "on_each_pair's_order": {"agree": 124, "disagree": 5, "too_close_to_tell": 7}, "mean_difference": 0.221, "mean_absolute_difference_as_percent_of_the_mean_size": 11.6, "mean_absolute_difference_in_changes_between_members_as_percent_of_their_mean_size": 14.9}, "CCSD(T) against ωB97M-V": {"on_each_member's_sign": {"agree": 16, "disagree": 0, "too_close_to_tell": 1}, "on_each_pair's_order": {"agree": 127, "disagree": 3, "too_close_to_tell": 6}, "mean_difference": 0.254, "mean_absolute_difference_as_percent_of_the_mean_size": 10.0, "mean_absolute_difference_in_changes_between_members_as_percent_of_their_mean_size": 10.4}}}]}